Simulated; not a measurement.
{"formula": "Ca2Mg2CuP3", "space_group": "P6_3/mmc", "property": "band gap under pressure", "method": {"name": "r²SCAN, from cells of slightly less and more volume with the shape and atoms relaxed, at 0 K", "program": "dft", "known_error": "In our tests of r²SCAN on nine mostly stiff crystals without moments, the gap's dE/d ln V was on average 1.0 eV from the measured one and its dE/dP 7 meV per GPa, though a soft crystal's error per GPa can be many times that."}, "caution": "Some of these results are doubtful; see the notes after them.", "values": {"gap_slope_with_pressure_meV_per_GPa": -23.4, "gap_slope_with_log_volume_eV": 1.56, "least_direct_gap_slope_with_log_volume_eV": null, "hydrostatic_bulk_modulus_GPa": 66.6}, "structure": {"cell": {"a": 4.142, "c": 21.77}, "sites": [["Ca", "4e", 0, 0, 0.1615], ["Mg", "4f", "1/3", "2/3", 0.543], ["Cu", "2c", "1/3", "2/3", 0.25], ["P", "2d", "1/3", "2/3", 0.75], ["P", "4f", "1/3", "2/3", 0.0796]], "relaxed_in": "r²SCAN", "starting_structure": "a calculated one, made by putting other elements into a structure from the Materials Project or the Crystallography Open Database and relaxing it with the learned potential PET-OMat"}, "ground_state": {"method": "r²SCAN", "program": "dft", "energy_above_hull_meV_per_atom": 15, "band_gap_eV": 0.75, "magnetic_order": "none"}, "notes_on_the_results": {"notes": ["With 2% less and more volume (steps of 0.02 in ln V), and the shape and atoms relaxed, the pressure changes by +1.38 and −1.28 GPa, which is a bulk modulus of 66.6 GPa. Each 1% of volume changes a by 0.28% and c by 0.45%.", "The r²SCAN gap changes by −32 meV when squeezed and by +31 meV when stretched, so dE/d ln V is 1.56 eV and dE/dP is −23.4 meV per GPa.", "The least direct gap changes by +54 meV when squeezed and by −73 meV when stretched. Those make no single slope. The squeezed side alone gives a dE/d ln V of −2.72 eV and the stretched side −3.67, and neither counts as a result.", "The remaining notes are on the crystal's structure and ground state.", "At its size, the gap in r²SCAN is typically 20 to 40% too narrow, by our tests, and can be under half the real one."]}, "run_times": {"this_property": ["r²SCAN relaxation in a fixed cell, 5 runs (16 atoms, 162 k-points): from 7 s (2 steps) to 21 s (4 steps) on 16 vCPUs (AMD EPYC), summing to 65 s.", "r²SCAN single point with band energies, 3 runs (16 atoms, 128 k-points, bands at 27 k-points): 25 s each on 4 vCPUs (AMD EPYC), summing to 75 s.", "Together these used 22 vCPU-minutes."]}}